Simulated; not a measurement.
{"defect": "N in place of O", "place": "9.0 Å from the electrode's outer plane at interface 1, in the amorphous Al₂O₃", "stack": "amorphous Al₂O₃ between Mo(110) electrodes with 6.2 more O per nm²", "series": ["N in place of O, in a stack of amorphous Al₂O₃ between Mo(110) electrodes with 6.2 more O per nm², by its depth", "Impurities in place of O in the middle of the oxide, in a stack of amorphous Al₂O₃ between Mo(110) electrodes with 6.2 more O per nm², by the element", "N in place of O in the middle of the oxide, for amorphous Al₂O₃ between electrodes, by the electrode"], "model": "The clean cell has 259 atoms and an area of 112 Å², with sides of 10.3 and 10.9 Å. It repeats the electrode and the oxide with no vacuum, so it's a shorted capacitor with two interfaces, whose outer planes of metal are 19.3 Å apart. The electrode is 5 atomic planes of bcc Mo(110). It has r²SCAN's lattice. The oxide has 7 O atoms beyond its formula for each interface. So thin a glass lies partly in layers along the electrodes. The learned potential PET-MAD melted the oxide and cooled it over 19 ps to its bulk's density, with springs that kept the electrode whole and the layers from mixing. r²SCAN took one of 3 such stacks, in which less space charge was frozen than in the lowest, tried 14 local disturbances on it (none of the last round lowered it by over 0.06 eV), and relaxed its atoms and period. It is one model, and a real interface has many structures. A barrier comes from a straight line through the oxide's inner potentials, extended towards the metal, though in a glass they can bend. ", "method": "Plane-wave PAW DFT, with waves that fade out about a cutoff of 510 eV and end at 561, a shifted 2×2×1 k-mesh and 0.2 eV of Gaussian smearing, extrapolated to none. The meta-GGA r²SCAN and the screened hybrid HSE06 each relaxed all the atoms, and the meta-GGA LAK is a single point on r²SCAN's structures. Each functional's last run had a search for lower electronic states, and a free spin unless a note says otherwise. A hybrid gives the oxide the widest gap of these, and is the least suited to the metal. The learned potential PET-MAD relaxed 15 starts at this site. r²SCAN relaxed 2 of the resulting forms, and then the lowest with its ions moved as for a higher and a lower charge. HSE06 began from r²SCAN's lowest, from any near rival of another charge, and with those moves if a level lay near the Fermi level. Before r²SCAN's lowest form was chosen, another learned potential relaxed 64 distortions of the best so far, and r²SCAN relaxed 1 of the new forms that it gave. The lattice is the clean stack's. Every formation energy includes r²SCAN's step to a 4×4×1 mesh, which is +0.00 eV. The oxide's band edges are its bulk's in the same functional, lined up by the potential at its inner atoms. A glass's lie in the tails of its bands. The cell is neutral, so any charge on the defect comes from the electrodes, whose Fermi level sets it. Every value is for this cell's 8.9 × 10¹³ defects per cm², with no correction to a lone defect. Inside the oxide that density favours smaller charges, lowers a positive defect's levels and raises a negative one's. No value has vibrations or temperature.", "known_errors": "Against 10 measured barriers for electrons, in stacks with stoichiometric interfaces, HSE06 was 1.34 eV off on average (42% of their size), mostly too low. That failed our check, as it did no better between like cases than predicting no change. Against 8 measured barriers for electrons, in stacks with oxidised interfaces, HSE06 was 0.80 eV off on average (25% of their size), mostly too low. That failed our check, as it did no better between like cases than predicting no change. A defect's shift of the barrier had the measured sign in 9 of 9 cases in HSE06, as a median over sites, though 7 of those medians were under 0.1 eV. No formation energy or size of a shift was checked. Where this model's barriers differ from a real gate's, a defect inside the oxide can take another charge there, and its energy differs by about its charge times that. In r²SCAN, doubling the cell's area (at one k-point) lowered the formation energies of charged defects inside the oxide by 0.07 to 0.21 eV in HfO₂ (four cases, averaging 3.5% of their mean size) and by 0.4 to 0.5 eV in SiO₂ (three, 23%). It moved two in amorphous Al₂O₃ by −0.1 and +0.7 eV, the second of which had rebuilt the small cell's glass, and two at an interface by up to 0.06 eV. A harder search, from other random starts, agreed within 0.02 eV in 22 of 23 sampled cases, and lowered one O vacancy in a glass by 1.4 eV (23%). Both used only PET-MAD. Further starts from another learned potential lowered 5 of 50 cases by over 0.1 eV, by a median of 0.4 eV (19%) and up to 4.8, and the method says whether this case had those. No search annealed, so a lower form can still be missed, above all in a glass.", "notes": ["By a continuum model that is good to about a factor of two, with a charge of −1 its periodic copies raise the formation energy by roughly 0.1 eV, against a lone defect's between the same electrodes."], "conventions": "A formation energy exchanges atoms with N₂ molecules and O₂ molecules. Edges and peaks count from the Fermi level, and the near atoms' places from the defect, with z rising through the oxide from interface 1 to 2. The barrier runs from the Fermi level to the oxide's conduction edge, and HSE06's is for its own relaxed stack. The bands' shift fades towards a far electrode because the two are shorted. A peak is one in the density of Kohn–Sham states on the oxide's atoms near the defect, between −5 and +2.8 eV, and isn't a charge transition level. An orbital of both spins that lay wholly on those atoms would count as two states. The defect's charge state counts from the clean site, and is inferred from the count of electrons, the spin and the electrode's gain of Bader electrons, where those agree. Other charge states are given if they were found within 0.7 eV in r²SCAN, or 0.35 in HSE06. The electrode's gain is a tenth to four fifths of the charge, since the oxide's polarisation offsets part of it, and its outer layer can take part.", "the_site_in_the_clean_stack_in_r²SCAN": [{"atom": "O85", "bonds_angstrom": ["Al 1.74", "Al 1.85", "Al 1.91"], "bader_charge": -1.72}], "formation_energy_eV": {"HSE06": 3.93, "LAK": 3.96, "r²SCAN": 3.92}, "inferred_charge_state": {"HSE06": "−1", "LAK": "−1", "r²SCAN": "−1"}, "electron_barrier_of_the_clean_interface_eV": {"HSE06": 1.69, "LAK": 1.5, "r²SCAN": 1.46}, "agreement_of_the_functionals": {"formation_energy": "the same sign in all, with a spread of 0.04 eV, or 1% of its mean size"}, "relaxed_structure": {"HSE06": {"bonds_angstrom": {"N260": {"Al183": 1.74, "Al159": 1.81, "Al167": 1.85}}, "largest_move_of_a_host_atom_angstrom": {"within 5 Å": 0.19, "beyond": 0.15}, "near_atoms_angstrom": {"N260": [0.0, 0.0, 0.0], "Al183": [-0.88, -0.65, 1.35], "Al159": [1.67, 0.1, -0.68], "Al167": [-0.29, 1.82, -0.12], "O239": [1.64, 1.94, 0.13], "O182": [-2.21, 1.69, -0.45], "O129": [-1.87, 0.65, 2.2], "O155": [1.7, -1.52, -1.9], "O102": [-2.19, -1.87, 1.09], "O244": [-0.09, -1.35, 2.81], "O121": [-0.91, 2.75, 1.41], "O209": [2.05, 0.98, -2.28], "O91": [0.01, 2.87, -1.56], "O240": [3.25, -0.6, -0.15], "O90": [-1.69, 0.24, -2.88], "O219": [-0.39, -3.5, -0.45], "Al124": [2.39, 2.02, 1.69]}}, "r²SCAN": {"bonds_angstrom": {"N260": {"Al183": 1.74, "Al159": 1.8, "Al167": 1.85}}, "largest_move_of_a_host_atom_angstrom": {"within 5 Å": 0.19, "beyond": 0.14}}}, "other_minima_without_the_electronic_search": {"r²SCAN": [{"eV_higher": 0.46, "bonded_to": "three Al"}]}, "electrons": {"HSE06": {"oxide_edges_nearest_the_defect_in_the_clean_stack_eV": {"valence": -3.79, "conduction": 1.65}, "those_edges_as_the_layer_of_defects_shifts_them_eV": {"valence": -3.18, "conduction": 2.26}, "peaks_that_it_adds_in_that_gap": [{"eV": -2.84, "state": "filled", "states_on_the_near_atoms": 1.8, "mostly_on": ["N260"]}, {"eV": -1.57, "state": "filled", "states_on_the_near_atoms": 1.9, "mostly_on": ["N260", "O239"]}], "bader_electrons_gained_by_the_electrode": -0.46, "bader_charges": {"N260": -2.39, "Al183": 2.53, "Al159": 2.54, "Al167": 2.55}, "their_changes_from_the_clean_stack": {"Al183": -0.03, "Al159": -0.03, "Al167": -0.03}, "spin_on_the_near_atoms_muB": 0.0, "shift_of_the_oxide's_bands_eV_by_distance_from_that_interface": {"4 Å": 0.26, "6 Å": 0.56, "10 Å": 0.6, "13 Å": 0.44, "16 Å": 0.19}}, "LAK": {"oxide_edges_nearest_the_defect_in_the_clean_stack_eV": {"valence": -3.01, "conduction": 1.47}, "those_edges_as_the_layer_of_defects_shifts_them_eV": {"valence": -2.41, "conduction": 2.08}, "peaks_that_it_adds_in_that_gap": [{"eV": -2.2, "state": "filled", "states_on_the_near_atoms": 1.8, "mostly_on": ["N260", "O182"]}, {"eV": -0.95, "state": "filled", "states_on_the_near_atoms": 1.9, "mostly_on": ["N260", "O239"]}], "bader_electrons_gained_by_the_electrode": -0.46, "bader_charges": {"N260": -2.43, "Al183": 2.56, "Al159": 2.56, "Al167": 2.58}, "their_changes_from_the_clean_stack": {"Al183": -0.03, "Al159": -0.02, "Al167": -0.02}, "spin_on_the_near_atoms_muB": 0.0, "shift_of_the_oxide's_bands_eV_by_distance_from_that_interface": {"4 Å": 0.27, "6 Å": 0.56, "10 Å": 0.6, "13 Å": 0.45, "16 Å": 0.21}}, "r²SCAN": {"oxide_edges_nearest_the_defect_in_the_clean_stack_eV": {"valence": -2.94, "conduction": 1.43}, "those_edges_as_the_layer_of_defects_shifts_them_eV": {"valence": -2.35, "conduction": 2.02}, "peaks_that_it_adds_in_that_gap": [{"eV": -2.14, "state": "filled", "states_on_the_near_atoms": 1.8, "mostly_on": ["N260", "O182"]}, {"eV": -0.93, "state": "filled", "states_on_the_near_atoms": 1.9, "mostly_on": ["N260", "O239"]}], "bader_electrons_gained_by_the_electrode": -0.45, "bader_charges": {"N260": -2.41, "Al183": 2.55, "Al159": 2.56, "Al167": 2.57}, "their_changes_from_the_clean_stack": {"Al183": -0.03, "Al159": -0.02, "Al167": -0.02}, "spin_on_the_near_atoms_muB": 0.0, "shift_of_the_oxide's_bands_eV_by_distance_from_that_interface": {"4 Å": 0.26, "6 Å": 0.55, "10 Å": 0.59, "13 Å": 0.44, "16 Å": 0.21}}}, "run_times": ["search of the defect's forms with the learned potential PET-MAD (259 atoms): 261 s on 16 vCPUs (AMD EPYC).", "relaxation with r²SCAN, 6 runs (259 atoms): 69 to 966 s each on 16 vCPUs (AMD EPYC).", "single point with r²SCAN, 4 runs (259 atoms): 315 to 783 s each on 16 vCPUs (AMD EPYC).", "relaxations with a learned potential, and not DFT (259 atoms): 16 s on one shared H100.", "single point with HSE06, 2 runs (259 atoms): 155 to 171 s each on one H200.", "relaxation with HSE06 (259 atoms): 38 s on one H100.", "single point with HSE06 (259 atoms): 148 s on one H100.", "relaxation with HSE06, 2 runs (259 atoms): 49 to 63 s each on one H200.", "single point with LAK, 2 runs (259 atoms): 894 to 1,944 s each on 16 vCPUs (AMD EPYC)."]}